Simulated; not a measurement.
{"series": "A free film of HfO2 with faces that come from the fluorite cube's {111}, 5 layers of cations thick, at its crystal's own lattice, with 2 × (H2O taken up) on each face of the cell", "what_changes": "the phase and its face", "about": "These values are gathered from the members' own records, and the series may have further members that aren't given here. A pair of members is compared in the methods that have both. The methods disagree on it if two put it in opposite orders, each by more than any stated margin, and it's otherwise too close to tell if one is within that margin. Signs are counted likewise. A percentage is null where the mean size is within the margin. Agreement between methods doesn't show that they're right.", "quantities": [{"quantity": "the mean surface energy of its two faces, against free H2O at 0 K, in J/m²", "methods_and_checks": ["Single points, in VASP unless another code is named, on r²SCAN+rVV10 structures that the learned potential PET-MAD searched, at 0 K with static nuclei. One-shot HSE06 is HSE06's energy and levels on r²SCAN+rVV10's orbitals, without self-consistency. r²SCAN+rVV10's adsorption energies of water, with no vibrations, against 10 heats measured on oxides' powders: 39% off on average (our mark is 25%), and 10 are too large in size; the changes between them are 59% off (mark 50%), and 26 of 33 go the right way. This missed our marks. r²SCAN+rVV10's adsorption energies of water and ammonia, with no vibrations, against 6 from thermal desorption off single faces of TiO2 and MgO: 24% off on average (our mark is 25%), and 5 are too large in size; the changes between them are 40% off (mark 50%), and 6 of 6 go the right way. This met our marks. r²SCAN+rVV10's surface energies with water, against 7 measured on powders: 62% off on average (our mark is 25%), and 0 are too large in size; the changes between them are 92% off (mark 50%), and 13 of 17 go the right way. This missed our marks. A search with twice the effort, from another seed, found a lower form, by over 0.02 J/m², in 3 of 34 films with an ending or moved ions that keep their phase. The largest gain was 0.09 J/m², or 8% of their mean surface energy. The records give the forms so found, but a film with no such start may have missed as much."], "members": [{"member": "cubic (Fm-3m), (111)", "note": "It has left its phase, as it was cut."}, {"member": "cubic P-43m (the rhombohedral R3m phase before any strain), (111)", "note": "It has left its phase, as it was cut, and its middle fits the polar orthorhombic (Pca2₁) crystal. Its cut leaves two unlike faces."}, {"member": "monoclinic (P2₁/c), (-111)", "r²SCAN+rVV10": 0.352, "r²SCAN": 0.221, "PBEsol": 0.171, "LDA": 0.118, "one-shot HSE06": 0.226}, {"member": "monoclinic (P2₁/c), (111)", "r²SCAN+rVV10": 0.517, "r²SCAN": 0.376, "PBEsol": 0.296, "LDA": 0.252, "one-shot HSE06": 0.372}, {"member": "non-polar orthorhombic (Pbcn), (111)", "note": "A film that we count as having left this phase is 0.17 J/m² lower in r²SCAN+rVV10. Any faces with which it leaves its phase are passed over, so its faces needn't be those that it has at other thicknesses. The bare film that its change counts from is only metastable, 0.27 J/m² over one that has left the phase, in r²SCAN+rVV10.", "r²SCAN+rVV10": 0.366, "r²SCAN": 0.246, "PBEsol": 0.153, "LDA": 0.079, "one-shot HSE06": 0.246}, {"member": "polar orthorhombic (Pca2₁), (111)", "note": "Its faces have over 11 μC/cm² of uncancelled charge."}, {"member": "polar orthorhombic (Pmn2₁), (011)", "note": "It has left its phase, as it was cut, and its middle fits the monoclinic (P2₁/c) crystal."}, {"member": "polar orthorhombic (Pmn2₁), (110)", "r²SCAN+rVV10": 0.541, "r²SCAN": 0.392, "PBEsol": 0.32, "LDA": 0.283, "one-shot HSE06": 0.373}, {"member": "rhombohedral (R3), (111)", "note": "It has left its phase, as it was cut."}, {"member": "tetragonal (P4₂/nmc), (101)", "note": "A film that we count as having left this phase is 0.06 J/m² lower in r²SCAN+rVV10. The bare film that its change counts from is only metastable, 0.09 J/m² over one that has left the phase, in r²SCAN+rVV10.", "r²SCAN+rVV10": 0.407, "r²SCAN": 0.252, "PBEsol": 0.188, "LDA": 0.129, "one-shot HSE06": 0.231}], "agreement": {"margin": 0.02, "all methods": {"on_each_member's_sign": {"agree": 5, "disagree": 0}, "on_each_pair's_order": {"agree": 6, "disagree": 1, "too_close_to_tell": 3}}, "r²SCAN against r²SCAN+rVV10": {"on_each_member's_sign": {"agree": 5, "disagree": 0}, "on_each_pair's_order": {"agree": 7, "disagree": 0, "too_close_to_tell": 3}, "mean_difference": -0.139, "mean_absolute_difference_as_percent_of_the_mean_size": 31.9, "mean_absolute_difference_in_changes_between_members_as_percent_of_their_mean_size": 16.6}, "PBEsol against r²SCAN+rVV10": {"on_each_member's_sign": {"agree": 5, "disagree": 0}, "on_each_pair's_order": {"agree": 8, "disagree": 0, "too_close_to_tell": 2}, "mean_difference": -0.211, "mean_absolute_difference_as_percent_of_the_mean_size": 48.3, "mean_absolute_difference_in_changes_between_members_as_percent_of_their_mean_size": 16.6}, "LDA against r²SCAN+rVV10": {"on_each_member's_sign": {"agree": 5, "disagree": 0}, "on_each_pair's_order": {"agree": 8, "disagree": 0, "too_close_to_tell": 2}, "mean_difference": -0.264, "mean_absolute_difference_as_percent_of_the_mean_size": 60.6, "mean_absolute_difference_in_changes_between_members_as_percent_of_their_mean_size": 23.8}, "one-shot HSE06 against r²SCAN+rVV10": {"on_each_member's_sign": {"agree": 5, "disagree": 0}, "on_each_pair's_order": {"agree": 6, "disagree": 0, "too_close_to_tell": 4}, "mean_difference": -0.147, "mean_absolute_difference_as_percent_of_the_mean_size": 33.7, "mean_absolute_difference_in_changes_between_members_as_percent_of_their_mean_size": 29.1}}}, {"quantity": "the film's energy over the compound's usual crystal, against free H2O at 0 K, in meV per cation", "methods_and_checks": ["Single points, in VASP unless another code is named, on r²SCAN+rVV10 structures that the learned potential PET-MAD searched, at 0 K with static nuclei. One-shot HSE06 is HSE06's energy and levels on r²SCAN+rVV10's orbitals, without self-consistency. r²SCAN+rVV10's adsorption energies of water, with no vibrations, against 10 heats measured on oxides' powders: 39% off on average (our mark is 25%), and 10 are too large in size; the changes between them are 59% off (mark 50%), and 26 of 33 go the right way. This missed our marks. r²SCAN+rVV10's adsorption energies of water and ammonia, with no vibrations, against 6 from thermal desorption off single faces of TiO2 and MgO: 24% off on average (our mark is 25%), and 5 are too large in size; the changes between them are 40% off (mark 50%), and 6 of 6 go the right way. This met our marks. r²SCAN+rVV10's surface energies with water, against 7 measured on powders: 62% off on average (our mark is 25%), and 0 are too large in size; the changes between them are 92% off (mark 50%), and 13 of 17 go the right way. This missed our marks. A search with twice the effort, from another seed, found a lower form, by over 0.02 J/m², in 3 of 34 films with an ending or moved ions that keep their phase. The largest gain was 0.09 J/m², or 8% of their mean surface energy. The records give the forms so found, but a film with no such start may have missed as much."], "members": [{"member": "cubic (Fm-3m), (111)", "note": "It has left its phase, as it was cut.", "r²SCAN+rVV10": 233.1, "r²SCAN": 205.4, "PBEsol": 187.8, "LDA": 159.6, "one-shot HSE06": 204.2}, {"member": "cubic P-43m (the rhombohedral R3m phase before any strain), (111)", "note": "It has left its phase, as it was cut, and its middle fits the polar orthorhombic (Pca2₁) crystal. Its cut leaves two unlike faces.", "r²SCAN+rVV10": 228.7, "r²SCAN": 201.0, "PBEsol": 184.1, "LDA": 157.9, "one-shot HSE06": 202.6}, {"member": "monoclinic (P2₁/c), (-111)", "r²SCAN+rVV10": 95.8, "r²SCAN": 60.1, "PBEsol": 46.5, "LDA": 32.0, "one-shot HSE06": 61.4}, {"member": "monoclinic (P2₁/c), (111)", "r²SCAN+rVV10": 156.8, "r²SCAN": 114.2, "PBEsol": 89.9, "LDA": 76.4, "one-shot HSE06": 112.9}, {"member": "non-polar orthorhombic (Pbcn), (111)", "note": "A film that we count as having left this phase is 0.17 J/m² lower in r²SCAN+rVV10. Any faces with which it leaves its phase are passed over, so its faces needn't be those that it has at other thicknesses. The bare film that its change counts from is only metastable, 0.27 J/m² over one that has left the phase, in r²SCAN+rVV10.", "r²SCAN+rVV10": 230.2, "r²SCAN": 166.7, "PBEsol": 179.0, "LDA": 208.5, "one-shot HSE06": 139.3}, {"member": "polar orthorhombic (Pca2₁), (111)", "note": "Its faces have over 11 μC/cm² of uncancelled charge.", "r²SCAN+rVV10": 223.5, "r²SCAN": 194.7, "PBEsol": 181.0, "LDA": 160.2, "one-shot HSE06": 198.2}, {"member": "polar orthorhombic (Pmn2₁), (011)", "note": "It has left its phase, as it was cut, and its middle fits the monoclinic (P2₁/c) crystal.", "r²SCAN+rVV10": 118.1, "r²SCAN": 82.5, "PBEsol": 68.9, "LDA": 52.5, "one-shot HSE06": 82.5}, {"member": "polar orthorhombic (Pmn2₁), (110)", "r²SCAN+rVV10": 267.5, "r²SCAN": 239.2, "PBEsol": 208.1, "LDA": 183.4, "one-shot HSE06": 244.7}, {"member": "rhombohedral (R3), (111)", "note": "It has left its phase, as it was cut.", "r²SCAN+rVV10": 237.5, "r²SCAN": 200.3, "PBEsol": 187.5, "LDA": 175.2, "one-shot HSE06": 193.1}, {"member": "tetragonal (P4₂/nmc), (101)", "note": "A film that we count as having left this phase is 0.06 J/m² lower in r²SCAN+rVV10. The bare film that its change counts from is only metastable, 0.09 J/m² over one that has left the phase, in r²SCAN+rVV10.", "r²SCAN+rVV10": 241.4, "r²SCAN": 217.7, "PBEsol": 187.3, "LDA": 150.6, "one-shot HSE06": 220.0}], "agreement": {"margin": 3.0, "all methods": {"on_each_member's_sign": {"agree": 10, "disagree": 0}, "on_each_pair's_order": {"agree": 29, "disagree": 13, "too_close_to_tell": 3}}, "r²SCAN against r²SCAN+rVV10": {"on_each_member's_sign": {"agree": 10, "disagree": 0}, "on_each_pair's_order": {"agree": 40, "disagree": 2, "too_close_to_tell": 3}, "mean_difference": -35.1, "mean_absolute_difference_as_percent_of_the_mean_size": 17.3, "mean_absolute_difference_in_changes_between_members_as_percent_of_their_mean_size": 19.0}, "PBEsol against r²SCAN+rVV10": {"on_each_member's_sign": {"agree": 10, "disagree": 0}, "on_each_pair's_order": {"agree": 39, "disagree": 0, "too_close_to_tell": 6}, "mean_difference": -51.2, "mean_absolute_difference_as_percent_of_the_mean_size": 25.2, "mean_absolute_difference_in_changes_between_members_as_percent_of_their_mean_size": 13.2}, "LDA against r²SCAN+rVV10": {"on_each_member's_sign": {"agree": 10, "disagree": 0}, "on_each_pair's_order": {"agree": 33, "disagree": 7, "too_close_to_tell": 5}, "mean_difference": -67.6, "mean_absolute_difference_as_percent_of_the_mean_size": 33.3, "mean_absolute_difference_in_changes_between_members_as_percent_of_their_mean_size": 31.5}, "one-shot HSE06 against r²SCAN+rVV10": {"on_each_member's_sign": {"agree": 10, "disagree": 0}, "on_each_pair's_order": {"agree": 38, "disagree": 4, "too_close_to_tell": 3}, "mean_difference": -37.4, "mean_absolute_difference_as_percent_of_the_mean_size": 18.4, "mean_absolute_difference_in_changes_between_members_as_percent_of_their_mean_size": 31.8}}}, {"quantity": "the film's gap, in eV", "methods_and_checks": ["Single points, in VASP unless another code is named, on r²SCAN+rVV10 structures that the learned potential PET-MAD searched, at 0 K with static nuclei. One-shot HSE06 is HSE06's energy and levels on r²SCAN+rVV10's orbitals, without self-consistency. The crystals' ionisation energies in HSE06, one-shot or self-consistent, against 9 from photoemission on oxides and GaN: 7% off on average (our mark is 10%), and 3 are too large in size; the changes between them are 71% off (mark 50%), and 24 of 27 go the right way. This missed our marks. A search with twice the effort, from another seed, found a lower form, by over 0.02 J/m², in 3 of 34 films with an ending or moved ions that keep their phase. The largest gain was 0.09 J/m², or 8% of their mean surface energy. The records give the forms so found, but a film with no such start may have missed as much. With hydrogen on the faces, the levels depend on which of several nearly tied arrangements is lowest. In 33 of our first 94 watered films with several forms, those within 0.1 eV of each other differed by over 0.5 eV in the vacuum's step, and by up to 1.9 eV, or 30% of an ionisation energy. One-shot gaps are wider than self-consistent ones by 10% in TiO2, 32% in CeO2, and within 5% of them in our other compounds that had both."], "members": [{"member": "cubic (Fm-3m), (111)", "note": "It has left its phase, as it was cut.", "r²SCAN+rVV10": 4.04, "one-shot HSE06": 5.35}, {"member": "cubic P-43m (the rhombohedral R3m phase before any strain), (111)", "note": "It has left its phase, as it was cut, and its middle fits the polar orthorhombic (Pca2₁) crystal. Its cut leaves two unlike faces.", "r²SCAN+rVV10": 3.83, "one-shot HSE06": 5.12}, {"member": "monoclinic (P2₁/c), (-111)", "r²SCAN+rVV10": 4.64, "one-shot HSE06": 5.84}, {"member": "monoclinic (P2₁/c), (111)", "r²SCAN+rVV10": 4.7, "one-shot HSE06": 5.9}, {"member": "non-polar orthorhombic (Pbcn), (111)", "note": "A film that we count as having left this phase is 0.17 J/m² lower in r²SCAN+rVV10. Any faces with which it leaves its phase are passed over, so its faces needn't be those that it has at other thicknesses. The bare film that its change counts from is only metastable, 0.27 J/m² over one that has left the phase, in r²SCAN+rVV10.", "r²SCAN+rVV10": 5.22, "one-shot HSE06": 6.45}, {"member": "polar orthorhombic (Pca2₁), (111)", "note": "Its faces have over 11 μC/cm² of uncancelled charge.", "r²SCAN+rVV10": 3.59, "one-shot HSE06": 4.89}, {"member": "polar orthorhombic (Pmn2₁), (011)", "note": "It has left its phase, as it was cut, and its middle fits the monoclinic (P2₁/c) crystal.", "r²SCAN+rVV10": 4.74, "one-shot HSE06": 5.95}, {"member": "polar orthorhombic (Pmn2₁), (110)", "r²SCAN+rVV10": 4.49, "one-shot HSE06": 5.73}, {"member": "rhombohedral (R3), (111)", "note": "It has left its phase, as it was cut.", "r²SCAN+rVV10": 5.03, "one-shot HSE06": 6.33}, {"member": "tetragonal (P4₂/nmc), (101)", "note": "A film that we count as having left this phase is 0.06 J/m² lower in r²SCAN+rVV10. The bare film that its change counts from is only metastable, 0.09 J/m² over one that has left the phase, in r²SCAN+rVV10.", "r²SCAN+rVV10": 4.84, "one-shot HSE06": 6.1}], "agreement": {"margin": 0.05, "one-shot HSE06 against r²SCAN+rVV10": {"on_each_member's_sign": {"agree": 10, "disagree": 0}, "on_each_pair's_order": {"agree": 44, "disagree": 0, "too_close_to_tell": 1}, "mean_difference": 1.25, "mean_absolute_difference_as_percent_of_the_mean_size": 27.8, "mean_absolute_difference_in_changes_between_members_as_percent_of_their_mean_size": 8.4}}}, {"quantity": "the crystal's ionisation energy through the film's faces, as their mean, in eV", "methods_and_checks": ["Single points, in VASP unless another code is named, on r²SCAN+rVV10 structures that the learned potential PET-MAD searched, at 0 K with static nuclei. One-shot HSE06 is HSE06's energy and levels on r²SCAN+rVV10's orbitals, without self-consistency. The crystals' ionisation energies in HSE06, one-shot or self-consistent, against 9 from photoemission on oxides and GaN: 7% off on average (our mark is 10%), and 3 are too large in size; the changes between them are 71% off (mark 50%), and 24 of 27 go the right way. This missed our marks. A search with twice the effort, from another seed, found a lower form, by over 0.02 J/m², in 3 of 34 films with an ending or moved ions that keep their phase. The largest gain was 0.09 J/m², or 8% of their mean surface energy. The records give the forms so found, but a film with no such start may have missed as much. With hydrogen on the faces, the levels depend on which of several nearly tied arrangements is lowest. In 33 of our first 94 watered films with several forms, those within 0.1 eV of each other differed by over 0.5 eV in the vacuum's step, and by up to 1.9 eV, or 30% of an ionisation energy. One-shot gaps are wider than self-consistent ones by 10% in TiO2, 32% in CeO2, and within 5% of them in our other compounds that had both."], "members": [{"member": "cubic (Fm-3m), (111)", "note": "It has left its phase, as it was cut."}, {"member": "cubic P-43m (the rhombohedral R3m phase before any strain), (111)", "note": "It has left its phase, as it was cut, and its middle fits the polar orthorhombic (Pca2₁) crystal. Its cut leaves two unlike faces."}, {"member": "monoclinic (P2₁/c), (-111)", "r²SCAN+rVV10": 6.54, "one-shot HSE06": 7.28}, {"member": "monoclinic (P2₁/c), (111)", "r²SCAN+rVV10": 6.87, "one-shot HSE06": 7.6}, {"member": "non-polar orthorhombic (Pbcn), (111)", "note": "A film that we count as having left this phase is 0.17 J/m² lower in r²SCAN+rVV10. Any faces with which it leaves its phase are passed over, so its faces needn't be those that it has at other thicknesses. The bare film that its change counts from is only metastable, 0.27 J/m² over one that has left the phase, in r²SCAN+rVV10.", "r²SCAN+rVV10": 7.76, "one-shot HSE06": 8.5}, {"member": "polar orthorhombic (Pca2₁), (111)", "note": "Its faces have over 11 μC/cm² of uncancelled charge."}, {"member": "polar orthorhombic (Pmn2₁), (011)", "note": "It has left its phase, as it was cut, and its middle fits the monoclinic (P2₁/c) crystal."}, {"member": "polar orthorhombic (Pmn2₁), (110)", "r²SCAN+rVV10": 6.83, "one-shot HSE06": 7.58}, {"member": "rhombohedral (R3), (111)", "note": "It has left its phase, as it was cut."}, {"member": "tetragonal (P4₂/nmc), (101)", "note": "A film that we count as having left this phase is 0.06 J/m² lower in r²SCAN+rVV10. The bare film that its change counts from is only metastable, 0.09 J/m² over one that has left the phase, in r²SCAN+rVV10.", "r²SCAN+rVV10": 7.38, "one-shot HSE06": 8.08}], "agreement": {"margin": 0.05, "one-shot HSE06 against r²SCAN+rVV10": {"on_each_member's_sign": {"agree": 5, "disagree": 0}, "on_each_pair's_order": {"agree": 9, "disagree": 0, "too_close_to_tell": 1}, "mean_difference": 0.732, "mean_absolute_difference_as_percent_of_the_mean_size": 10.3, "mean_absolute_difference_in_changes_between_members_as_percent_of_their_mean_size": 3.7}}}, {"quantity": "the energy of the change from the bare film, against free H2O at 0 K, in eV for each (H2O taken up)", "methods_and_checks": ["Single points, in VASP unless another code is named, on r²SCAN+rVV10 structures that the learned potential PET-MAD searched, at 0 K with static nuclei. One-shot HSE06 is HSE06's energy and levels on r²SCAN+rVV10's orbitals, without self-consistency. r²SCAN+rVV10's adsorption energies of water, with no vibrations, against 10 heats measured on oxides' powders: 39% off on average (our mark is 25%), and 10 are too large in size; the changes between them are 59% off (mark 50%), and 26 of 33 go the right way. This missed our marks. r²SCAN+rVV10's adsorption energies of water and ammonia, with no vibrations, against 6 from thermal desorption off single faces of TiO2 and MgO: 24% off on average (our mark is 25%), and 5 are too large in size; the changes between them are 40% off (mark 50%), and 6 of 6 go the right way. This met our marks. r²SCAN+rVV10's surface energies with water, against 7 measured on powders: 62% off on average (our mark is 25%), and 0 are too large in size; the changes between them are 92% off (mark 50%), and 13 of 17 go the right way. This missed our marks. A search with twice the effort, from another seed, found a lower form, by over 0.02 J/m², in 3 of 34 films with an ending or moved ions that keep their phase. The largest gain was 0.09 J/m², or 8% of their mean surface energy. The records give the forms so found, but a film with no such start may have missed as much."], "members": [{"member": "cubic (Fm-3m), (111)", "note": "It has left its phase, as it was cut.", "r²SCAN+rVV10": -1.697, "r²SCAN": -1.634, "PBEsol": -1.509, "LDA": -1.816, "one-shot HSE06": -1.516}, {"member": "cubic P-43m (the rhombohedral R3m phase before any strain), (111)", "note": "It has left its phase, as it was cut, and its middle fits the polar orthorhombic (Pca2₁) crystal. Its cut leaves two unlike faces.", "r²SCAN+rVV10": -1.673, "r²SCAN": -1.59, "PBEsol": -1.489, "LDA": -1.82, "one-shot HSE06": -1.469}, {"member": "monoclinic (P2₁/c), (-111)", "r²SCAN+rVV10": -1.567, "r²SCAN": -1.416, "PBEsol": -1.37, "LDA": -1.739, "one-shot HSE06": -1.229}, {"member": "monoclinic (P2₁/c), (111)", "r²SCAN+rVV10": -1.839, "r²SCAN": -1.684, "PBEsol": -1.675, "LDA": -2.111, "one-shot HSE06": -1.484}, {"member": "non-polar orthorhombic (Pbcn), (111)", "note": "A film that we count as having left this phase is 0.17 J/m² lower in r²SCAN+rVV10. Any faces with which it leaves its phase are passed over, so its faces needn't be those that it has at other thicknesses. The bare film that its change counts from is only metastable, 0.27 J/m² over one that has left the phase, in r²SCAN+rVV10.", "r²SCAN+rVV10": -2.014, "r²SCAN": -1.864, "PBEsol": -1.83, "LDA": -2.242, "one-shot HSE06": -1.665}, {"member": "polar orthorhombic (Pca2₁), (111)", "note": "Its faces have over 11 μC/cm² of uncancelled charge.", "r²SCAN+rVV10": -1.578, "r²SCAN": -1.44, "PBEsol": -1.388, "LDA": -1.781, "one-shot HSE06": -1.27}, {"member": "polar orthorhombic (Pmn2₁), (110)", "r²SCAN+rVV10": -1.627, "r²SCAN": -1.486, "PBEsol": -1.48, "LDA": -1.887, "one-shot HSE06": -1.337}, {"member": "tetragonal (P4₂/nmc), (101)", "note": "A film that we count as having left this phase is 0.06 J/m² lower in r²SCAN+rVV10. The bare film that its change counts from is only metastable, 0.09 J/m² over one that has left the phase, in r²SCAN+rVV10.", "r²SCAN+rVV10": -1.604, "r²SCAN": -1.484, "PBEsol": -1.47, "LDA": -1.881, "one-shot HSE06": -1.355}], "agreement": {"margin": 0.03, "all methods": {"on_each_member's_sign": {"agree": 8, "disagree": 0}, "on_each_pair's_order": {"agree": 18, "disagree": 5, "too_close_to_tell": 5}}, "r²SCAN against r²SCAN+rVV10": {"on_each_member's_sign": {"agree": 8, "disagree": 0}, "on_each_pair's_order": {"agree": 24, "disagree": 0, "too_close_to_tell": 4}, "mean_difference": 0.125, "mean_absolute_difference_as_percent_of_the_mean_size": 7.4, "mean_absolute_difference_in_changes_between_members_as_percent_of_their_mean_size": 22.6}, "PBEsol against r²SCAN+rVV10": {"on_each_member's_sign": {"agree": 8, "disagree": 0}, "on_each_pair's_order": {"agree": 21, "disagree": 0, "too_close_to_tell": 7}, "mean_difference": 0.173, "mean_absolute_difference_as_percent_of_the_mean_size": 10.2, "mean_absolute_difference_in_changes_between_members_as_percent_of_their_mean_size": 15.3}, "LDA against r²SCAN+rVV10": {"on_each_member's_sign": {"agree": 8, "disagree": 0}, "on_each_pair's_order": {"agree": 20, "disagree": 4, "too_close_to_tell": 4}, "mean_difference": -0.21, "mean_absolute_difference_as_percent_of_the_mean_size": 12.3, "mean_absolute_difference_in_changes_between_members_as_percent_of_their_mean_size": 42.4}, "one-shot HSE06 against r²SCAN+rVV10": {"on_each_member's_sign": {"agree": 8, "disagree": 0}, "on_each_pair's_order": {"agree": 22, "disagree": 1, "too_close_to_tell": 5}, "mean_difference": 0.284, "mean_absolute_difference_as_percent_of_the_mean_size": 16.7, "mean_absolute_difference_in_changes_between_members_as_percent_of_their_mean_size": 46.8}}}, {"quantity": "the mean surface stress, in N/m", "methods_and_checks": ["Single points, in VASP unless another code is named, on r²SCAN+rVV10 structures that the learned potential PET-MAD searched, at 0 K with static nuclei. One-shot HSE06 is HSE06's energy and levels on r²SCAN+rVV10's orbitals, without self-consistency. It hasn't been checked against measurements. A search with twice the effort, from another seed, found a lower form, by over 0.02 J/m², in 3 of 34 films with an ending or moved ions that keep their phase. The largest gain was 0.09 J/m², or 8% of their mean surface energy. The records give the forms so found, but a film with no such start may have missed as much."], "members": [{"member": "cubic (Fm-3m), (111)", "note": "It has left its phase, as it was cut."}, {"member": "cubic P-43m (the rhombohedral R3m phase before any strain), (111)", "note": "It has left its phase, as it was cut, and its middle fits the polar orthorhombic (Pca2₁) crystal. Its cut leaves two unlike faces."}, {"member": "monoclinic (P2₁/c), (-111)", "r²SCAN+rVV10": 2.11}, {"member": "monoclinic (P2₁/c), (111)", "r²SCAN+rVV10": 2.48}, {"member": "non-polar orthorhombic (Pbcn), (111)", "note": "A film that we count as having left this phase is 0.17 J/m² lower in r²SCAN+rVV10. Any faces with which it leaves its phase are passed over, so its faces needn't be those that it has at other thicknesses. The bare film that its change counts from is only metastable, 0.27 J/m² over one that has left the phase, in r²SCAN+rVV10.", "r²SCAN+rVV10": 1.13}, {"member": "polar orthorhombic (Pca2₁), (111)", "note": "Its faces have over 11 μC/cm² of uncancelled charge."}, {"member": "polar orthorhombic (Pmn2₁), (011)", "note": "It has left its phase, as it was cut, and its middle fits the monoclinic (P2₁/c) crystal."}, {"member": "polar orthorhombic (Pmn2₁), (110)", "r²SCAN+rVV10": 1.85}, {"member": "rhombohedral (R3), (111)", "note": "It has left its phase, as it was cut."}, {"member": "tetragonal (P4₂/nmc), (101)", "note": "A film that we count as having left this phase is 0.06 J/m² lower in r²SCAN+rVV10. The bare film that its change counts from is only metastable, 0.09 J/m² over one that has left the phase, in r²SCAN+rVV10.", "r²SCAN+rVV10": -0.57}]}, {"quantity": "the vacuum's level beside the polarisation's negative face, over that beside its positive one, in eV", "methods_and_checks": ["Single points, in VASP unless another code is named, on r²SCAN+rVV10 structures that the learned potential PET-MAD searched, at 0 K with static nuclei. One-shot HSE06 is HSE06's energy and levels on r²SCAN+rVV10's orbitals, without self-consistency. It hasn't been checked against measurements. A search with twice the effort, from another seed, found a lower form, by over 0.02 J/m², in 3 of 34 films with an ending or moved ions that keep their phase. The largest gain was 0.09 J/m², or 8% of their mean surface energy. The records give the forms so found, but a film with no such start may have missed as much. With hydrogen on the faces, the levels depend on which of several nearly tied arrangements is lowest. In 33 of our first 94 watered films with several forms, those within 0.1 eV of each other differed by over 0.5 eV in the vacuum's step, and by up to 1.9 eV, or 30% of an ionisation energy."], "members": [{"member": "polar orthorhombic (Pca2₁), (111)", "note": "Its faces have over 11 μC/cm² of uncancelled charge.", "r²SCAN+rVV10": 1.64, "r²SCAN": 1.65, "PBEsol": 1.47, "LDA": 1.46}, {"member": "polar orthorhombic (Pmn2₁), (011)", "note": "It has left its phase, as it was cut, and its middle fits the monoclinic (P2₁/c) crystal.", "r²SCAN+rVV10": 0.27, "r²SCAN": 0.27, "PBEsol": 0.27, "LDA": 0.28}, {"member": "rhombohedral (R3), (111)", "note": "It has left its phase, as it was cut.", "r²SCAN+rVV10": 0.0, "r²SCAN": 0.0, "PBEsol": 0.0, "LDA": 0.0}], "agreement": {"margin": 0.05, "all methods": {"on_each_member's_sign": {"agree": 2, "disagree": 0, "too_close_to_tell": 1}, "on_each_pair's_order": {"agree": 3, "disagree": 0}}, "r²SCAN against r²SCAN+rVV10": {"on_each_member's_sign": {"agree": 2, "disagree": 0, "too_close_to_tell": 1}, "on_each_pair's_order": {"agree": 3, "disagree": 0}, "mean_difference": 0.00333, "mean_absolute_difference_as_percent_of_the_mean_size": 0.5, "mean_absolute_difference_in_changes_between_members_as_percent_of_their_mean_size": 0.6}, "PBEsol against r²SCAN+rVV10": {"on_each_member's_sign": {"agree": 2, "disagree": 0, "too_close_to_tell": 1}, "on_each_pair's_order": {"agree": 3, "disagree": 0}, "mean_difference": -0.0567, "mean_absolute_difference_as_percent_of_the_mean_size": 8.9, "mean_absolute_difference_in_changes_between_members_as_percent_of_their_mean_size": 10.4}, "LDA against r²SCAN+rVV10": {"on_each_member's_sign": {"agree": 2, "disagree": 0, "too_close_to_tell": 1}, "on_each_pair's_order": {"agree": 3, "disagree": 0}, "mean_difference": -0.0567, "mean_absolute_difference_as_percent_of_the_mean_size": 9.9, "mean_absolute_difference_in_changes_between_members_as_percent_of_their_mean_size": 11.6}}}, {"quantity": "the polar shift in the film's middle, as a percentage of the crystal's", "methods_and_checks": ["Single points, in VASP unless another code is named, on r²SCAN+rVV10 structures that the learned potential PET-MAD searched, at 0 K with static nuclei. One-shot HSE06 is HSE06's energy and levels on r²SCAN+rVV10's orbitals, without self-consistency. It hasn't been checked against measurements. A search with twice the effort, from another seed, found a lower form, by over 0.02 J/m², in 3 of 34 films with an ending or moved ions that keep their phase. The largest gain was 0.09 J/m², or 8% of their mean surface energy. The records give the forms so found, but a film with no such start may have missed as much. With hydrogen on the faces, the levels depend on which of several nearly tied arrangements is lowest. In 33 of our first 94 watered films with several forms, those within 0.1 eV of each other differed by over 0.5 eV in the vacuum's step, and by up to 1.9 eV, or 30% of an ionisation energy."], "members": [{"member": "polar orthorhombic (Pca2₁), (111)", "note": "Its faces have over 11 μC/cm² of uncancelled charge.", "r²SCAN+rVV10": 71.0}, {"member": "polar orthorhombic (Pmn2₁), (011)", "note": "It has left its phase, as it was cut, and its middle fits the monoclinic (P2₁/c) crystal."}, {"member": "polar orthorhombic (Pmn2₁), (110)", "r²SCAN+rVV10": 96.0}, {"member": "rhombohedral (R3), (111)", "note": "It has left its phase, as it was cut."}]}]}